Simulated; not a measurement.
{"formula": "Zn8GaAl2", "space_group": "C2/m", "property": "orbital make-up of the electronic states", "method": {"name": "r²SCAN, with Löwdin's projections of the states", "program": "our DFT code", "known_error": "In our tests on 61 crystals, our DFT code and VASP agreed within 0.05 eV on a centre and 1 point on a share nine times in ten, but another choice of orbitals often changes a share by 10 to 60% of itself, and typically moves a centre by 0.1 eV, or by 0.3 for an early metal's d and 0.7 for a metal's p."}, "notes": ["Our DFT code projects the states on free atoms' orbitals, made orthogonal by Löwdin's method, and our own script averages over energy, so counts and shares are approximate.", "A shell's centre is the mean energy of the middle 80% of its filled states, over all its element's atoms, and its marks are the means around their 10% and 90% points. Its count includes its share of the bonds, so a formally empty shell has one too.", "In our tests against measurement (in arXiv:1505.05245 and arXiv:2007.11150), r²SCAN put the d states of Zn and Cd 1.6 to 3.2 eV too high.", "Energies are from the Fermi level, and states are counted down to −17 eV. A shell may have gaps between its marks, so its centre is a mean and needn't be a level. Weight in a distant band can pull a mark far out, and the centre too.", "Densities of states are of both spins, and are converged to about 5%, except beside narrow peaks and in dips. Those at the Fermi level are averaged over about 0.1 eV, so beside a steep edge they take in its tail."], "caution": "Some of these results are doubtful; see the notes after them.", "values": {"filled_shells": {"Zn 3d": {"electrons_per_atom": 10.0, "centre_eV": -7.91, "lower_mark_eV": -8.5, "upper_mark_eV": -7.4}, "Ga 4s": {"electrons_per_atom": 1.7, "centre_eV": -6.6, "lower_mark_eV": -10.2, "upper_mark_eV": -1.7}, "Ga 4p": {"electrons_per_atom": 3.3, "centre_eV": -4.04, "lower_mark_eV": -8.5, "upper_mark_eV": -0.8}, "Al 3p": {"electrons_per_atom": 3.1, "centre_eV": -4.37, "lower_mark_eV": -8.8, "upper_mark_eV": -0.9}}, "states_at_the_fermi_level_per_eV_per_atom": 0.28, "mean_states_per_eV_per_atom_in_ranges_from_the_fermi_level": {"−1.5 to 0 eV": 0.3, "−0.3 to 0 eV": 0.28, "0 to 0.3 eV": 0.28, "0 to 1.5 eV": 0.29}, "shares_at_the_fermi_level_percent": {"Al 3p": 20, "Ga 4p": 12, "Zn 3d": 3, "Ga 4s": 2, "the rest": 63}, "states_at_the_fermi_level_per_eV_per_atom_of_its_element": {"Zn 3d": 0.01, "Ga 4s": 0.075, "Ga 4p": 0.37, "Al 3p": 0.31}}, "structure": {"cell": {"a": 14.247, "b": 3.902, "c": 6.176, "beta": 106.28}, "sites": [["Zn", "4i", 0.0905, 0, 0.4573], ["Zn", "4i", 0.1822, 0, 0.9089], ["Zn", "4i", 0.3632, 0, 0.8197], ["Zn", "4i", 0.4545, 0, 0.2763], ["Ga", "2a", 0, 0, 0], ["Al", "4i", 0.2733, 0, 0.3617]], "relaxed_in": "r²SCAN", "starting_structure": "a calculated one from the Alexandria database"}, "ground_state": {"method": "r²SCAN", "program": "our DFT code", "energy_above_hull_meV_per_atom": 46, "magnetic_order": "none"}, "notes_on_the_results": {"notes": ["Within 1.5 eV of the Fermi level the density of states, per eV and atom and averaged over about 0.1 eV, is highest (0.33) at +1.45 eV. Within 1.5 eV of the Fermi level it is lowest (0.27) at +0.60 eV.", "The rest of the states lies in shells that aren't named, such as most elements' outer s, or in no orbital, as between the atoms. At the Fermi level it is so large that the named shells are a poor description. Most metals' empty p shells aren't projected on, so their neighbours' counts and shares take in part of that weight."]}, "run_times": {"this_property": ["Our DFT code, r²SCAN single point with density of states (11 atoms, 600 k-points, 3,564-point k-mesh for the density of states): 55 s on 16 vCPUs (AMD EPYC)."]}}